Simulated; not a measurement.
{"formula": "Cs3PbHg2F9", "space_group": "P-3m1", "property": "Bader charges", "method": {"name": "r²SCAN, with Bader's analysis of the density", "program": "our DFT code", "known_error": "In our tests on over 100 crystals, our DFT code's and VASP's mean charges of an element differed by 0.01 e in the median, and by about 0.3 e at most, in perchlorates, where our DFT code's match a calculation with all the electrons."}, "notes": ["A Bader charge is not an oxidation state: in a salt it's usually smaller, and in an alloy it also counts how the atoms share the space.", "Our own script averages the atoms' charges, and gives any maximum of the density on a bond between two like atoms of a non-metal or metalloid to those atoms.", "The values leave out spin–orbit coupling."], "caution": "The crystal's structure or ground state is in some doubt; see the notes after the results.", "values": {"mean_charges_e": {"Cs": 0.92, "Pb": 1.6, "Hg": 1.3, "F": -0.77}, "mean_basin_volumes_Å3": {"Cs": 35.0, "Pb": 20.2, "Hg": 17.8, "F": 16.0}}, "structure": {"cell": {"a": 6.591, "c": 8.09}, "sites": [["Cs", "1a", 0, 0, 0], ["Cs", "2d", "1/3", "2/3", 0.3244], ["Pb", "1b", 0, 0, 0.5], ["Hg", "2d", "1/3", "2/3", 0.839], ["F", "3e", 0.5, 0, 0], ["F", "6i", 0.1703, 0.8297, 0.6737]], "relaxed_in": "r²SCAN", "starting_structure": "a calculated one from the Alexandria database"}, "ground_state": {"method": "r²SCAN", "program": "our DFT code", "energy_above_hull_meV_per_atom": 0, "magnetic_order": "none"}, "notes_on_the_results": {"notes": ["The remaining notes are on the crystal's structure and ground state.", "Spin–orbit coupling narrows the gap in r²SCAN little, if at all. In our tests on such compounds of Pb, Bi or Po, that gap was typically 20 to 30% narrower than HSE06's, which may itself be too wide."]}, "run_times": {"this_property": ["Our DFT code, r²SCAN single point with Bader charges (15 atoms, 144 k-points): 35 s on 4 vCPUs (Intel Xeon)."]}}